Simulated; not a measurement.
{"formula": "PtAgAu2", "space_group": "P4/mmm", "property": "electric field gradients and quadrupole couplings", "method": {"name": "r²SCAN", "program": "dft", "known_error": "These runs use's own PAW data, which differ from the ground state's."}, "notes": ["The gradients are for atoms at rest. Vzz is the tensor's principal value of largest size. A coupling is the size of eQVzz/h, for the isotope's tabulated quadrupole moment Q (Stone, IAEA, INDC(NDS)-0833, 2021).", "Spin–orbit coupling is left out, which can move the gradients at and beside Pt and Au. In our tests it moved some heavy elements' by next to nothing, and Bi's in Bi₂Se₃ by over half.", "We haven't compared a gradient at Pt with measurement, so the known error doesn't cover it."], "caution": "Some of these results are doubtful; see the notes after them.", "values": {"sites": {"Pt": {"Vzz_1e21_V_per_m2": -0.78, "asymmetry": 0.0}, "Ag": {"Vzz_1e21_V_per_m2": -2.66, "asymmetry": 0.0}, "Au": {"Vzz_1e21_V_per_m2": 1.26, "asymmetry": 0.0, "Vzz_axis": "along c", "isotope": "197Au", "quadrupole_coupling_size_MHz": 16.7, "highest_NQR_line_MHz": 8.35}}}, "structure": {"cell": {"a": 2.852, "c": 8.255}, "sites": [["Pt", "1a", 0, 0, 0], ["Ag", "1b", 0, 0, 0.5], ["Au", "2h", 0.5, 0.5, 0.2451]], "relaxed_in": "r²SCAN", "starting_structure": "a calculated one from the Alexandria database"}, "ground_state": {"method": "r²SCAN", "program": "dft", "energy_above_hull_meV_per_atom": 38, "magnetic_order": "none"}, "notes_on_the_results": {"notes": ["By Löwdin's projections in the DFT code, Au's d orbitals hold 9.74 electrons, and dxy + dx²−y² − (dxz + dyz)/2 − dz² is 0.00, with z along the axis of Vzz. These counts move charge from anions to cations, so they compare only between sites with like neighbours, and to about 0.03 electron. A positive imbalance makes Vzz more positive, but uneven p orbitals, which aren't counted, often outweigh it.", "The gradient at Pt is what is left of large parts that cancel.", "The gradient at Au is less sure than the known error says. Those of linear gold(I) were 11 to 38% too small, and those of square-planar gold(III) up to 1.9 mm/s off, most of all where the measured one is near zero.", "At Pt and Ag, a coarser mesh of k-points may change the gradient by up to a quarter, or by 0.04 × 10²¹ V/m² where it is small."]}, "run_times": {"this_property": ["r²SCAN single point with electric field gradients (4 atoms, 15,138 k-points): 2.4 min on 4 vCPUs (Intel Xeon).", "r²SCAN single point with electric field gradients on a coarser k-mesh as a check (4 atoms, 5,600 k-points): 52 s on 4 vCPUs (Intel Xeon).", "r²SCAN single point (4 atoms, 3,240 k-points): 30 s on 4 vCPUs (Intel Xeon).", "Together these used 15 vCPU-minutes."]}}